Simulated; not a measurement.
{"material": "amorphous SiO₂/largely crystalline HfO₂ with an oxide layer of 50% V and 50% W", "family": "dipole layers between amorphous silica and largely crystalline hafnia", "design": {"dopant": "V", "codopant": "W", "share": 50}, "added_cations_1e14_per_cm2": {"V": 3.63, "W": 3.63}, "method": "Learned potentials made this structure. NEP89 quenched the two films, and PET-MAD relaxed them, and then, with every mass set to 25 u, melted the middle of the stack at 5000 K, held it at 3200 K for 4.5 ps, cooled it to 1400 K in 9 ps and then to 100 K, and relaxed it. r²SCAN at 500 eV (PAW, Γ point, dipole correction) then relaxed it for up to 12 steps, towards 0.12 eV/Å. Atoms tagged 0 stayed where the potentials put them, and those tagged 2 moved as one body. The undoped stacks' and crystalline oxides' values were calculated beforehand in the DFT code, with the same PAW files. A threshold shift is the vacuum step of a blank, which is the same stack with a layer of HfO₂, less this stack's. Each film's order is measured by the strongest Bragg peak of its outermost 12 cations, which is 1 in a perfect crystal. With only that many atoms, even a glass has a sizeable peak by chance. They are mostly atoms that are held during the melt, so either film can be less ordered nearer the layer. A cell counts only if a chain of bonds to oxygen joins the silica to the hafnia. By our own rule, a bond is within 1.25 times the sum of two covalent radii, or 3.1 Å for Ag, Cd, Hg, Tl, Pb, Bi and Po. This test wasn't applied to the blank's cells, or to those of the check against measurements.", "check_against_measurements": "This method missed its check: for six elements, differences between mean shifts were 0.32 V off, where 0.25 was allowed and predicting no change gives 0.44. That supports a large change's direction, and not its size. The other quantities are unchecked. No measured shift was compared for V. No measured shift was compared for W.", "limits": "There is no silicon channel, gate metal or fixed charge, and the layer was put at the interface by hand. The potentials have no explicit long-range electrostatics. PET-MAD's energies favour large dipoles more than r²SCAN's do, so it probably exaggerates differences between layers. The slab's free faces can set its gap. The melt's height is fixed by an assumed volume for each oxide, which the added thickness mostly repeats.", "zero_of_the_shifts": "The blank only adds HfO₂ to HfO₂, which should shift nothing, yet its vacuum step lies 0.26 ± 0.05 V from that of the stack with no layer, for an unknown cause. So the zero of these shifts is unsure by about that much, and those from the blank were mostly more negative than the measured ones. This layer's mean shift is negative from the blank and positive from the stack with no layer, so the calculation doesn't show which way it moves a threshold.", "threshold_shift_of_all_cells_V": {"mean": -0.227, "standard_error": 0.069, "cells": 107, "mean_from_the_stack_with_no_layer": 0.031}, "r2SCAN": {"vacuum_step_hafnia_less_silica_eV": -1.673, "slab_gap_eV": 2.636, "highest_filled_state_shares": {"Si": 0.0, "O": 0.95, "Hf": 0.03, "V": 0.0, "W": 0.01}, "lowest_empty_state_shares": {"Si": 0.0, "O": 0.23, "Hf": 0.03, "V": 0.71, "W": 0.02}, "threshold_shift_V": 0.28, "largest_force_left_eV_per_angstrom": 1.146, "dopants": {"V": {"effective_coordination_number": 3.38, "oxygen_bond_angstrom": 1.709, "share_of_its_oxygens_on_Si": 0.4, "share_of_its_oxygens_on_Hf": 0.27}, "W": {"effective_coordination_number": 4.69, "oxygen_bond_angstrom": 1.846, "share_of_its_oxygens_on_Si": 0.05, "share_of_its_oxygens_on_Hf": 0.8}}, "strongest_Bragg_peak_of_the_outermost": {"Hf": 1.0, "Si": 0.74}, "fewest_bonds_to_cut_to_part_the_films": 4, "Si_O_Si_bridges": 43, "oxygens_on_one_Si": 10, "O_O_bonds": 0}, "structure_from_the_learned_potentials": {"cell_angstrom": [10.5, 10.5, 30.0], "elements": "Si O O O O O O O O O Si Si O Si O O O O O Si O O Si Si Si O O Si O O O O O Si Si Si Si O O O Si O Si O O Si O Si O O O O O O O Si Si O O Si O Si Si O O Si O O O O O Si Hf Hf O Hf Hf O O O Hf O Hf O O O O O O O O O O O Hf Hf O O O O O O O O O O O Hf O O O Hf O Hf Hf O Hf O O Hf O Hf Hf O O Hf O O Hf O O Hf Hf O Hf O O O Hf O Hf O O Hf O O O V V O V O V O W W O O O O O O O O O O O O O O W W O O", "tags": "010010000000111110100001100110100011110101010110101010110010011000011110111212122212222222211122112221121221121212111212122211122111212111121221111111111111111111111111111111", "positions_angstrom": [[1.001, 0.464, 6.083], [0.765, 9.085, 9.814], [0.733, 9.462, 5.457], [10.414, 1.648, 5.742], [3.494, 0.816, 18.127], [9.079, 9.995, 8.42], [3.467, 5.588, 7.295], [7.79, 6.24, 5.095], [2.524, 7.428, 5.47], [0.857, 7.606, 7.408], [3.625, 1.691, 6.547], [9.263, 5.832, 5.678], [3.51, 6.26, 17.549], [4.403, 8.249, 10.436], [10.244, 0.636, 15.049], [6.203, 4.284, 10.966], [7.348, 6.732, 11.225], [1.061, 4.887, 7.645], [9.72, 2.461, 11.94], [0.24, 6.236, 8.038], [2.949, 3.075, 7.034], [9.174, 3.035, 7.775], [0.988, 7.881, 5.806], [7.591, 5.198, 10.928], [2.19, 3.53, 11.056], [4.939, 6.402, 5.147], [7.831, 2.153, 5.717], [9.416, 6.647, 16.555], [0.495, 6.505, 9.618], [4.55, 7.909, 7.227], [5.028, 1.884, 9.941], [6.599, 3.22, 7.775], [0.977, 0.293, 7.689], [2.572, 4.368, 7.908], [6.21, 2.627, 10.774], [0.084, 10.273, 8.944], [10.036, 3.96, 12.376], [7.447, 9.157, 10.29], [10.41, 6.859, 5.085], [5.372, 8.341, 11.764], [3.802, 6.824, 6.262], [7.62, 2.37, 10.003], [9.294, 2.764, 6.151], [8.136, 4.846, 9.425], [5.089, 1.95, 5.879], [7.007, 8.268, 11.569], [2.614, 4.001, 9.527], [7.906, 3.385, 8.752], [10.342, 0.996, 9.934], [3.947, 0.714, 7.78], [0.544, 7.422, 11.999], [9.305, 6.053, 7.302], [2.868, 7.688, 10.597], [6.349, 5.993, 7.257], [0.946, 4.421, 11.686], [0.214, 1.282, 11.463], [7.565, 9.588, 8.751], [6.233, 4.165, 5.32], [3.504, 3.752, 12.023], [6.339, 5.727, 5.65], [6.504, 0.295, 8.525], [4.961, 0.526, 9.021], [1.2, 7.69, 10.533], [2.498, 0.951, 5.635], [7.126, 8.416, 7.732], [6.422, 2.822, 6.188], [9.533, 4.225, 5.426], [8.759, 4.841, 11.989], [5.326, 7.263, 9.478], [1.716, 1.977, 11.227], [4.376, 9.752, 9.82], [5.906, 7.376, 7.962], [1.883, 2.844, 20.66], [0.115, 5.059, 19.186], [1.69, 0.824, 20.076], [8.837, 7.067, 24.486], [5.313, 8.317, 20.779], [1.833, 8.321, 22.902], [8.88, 1.105, 19.855], [1.836, 0.347, 23.096], [3.586, 9.734, 23.385], [5.335, 8.322, 22.904], [0.802, 9.543, 16.176], [0.089, 5.917, 24.909], [3.585, 3.11, 24.857], [8.836, 5.595, 23.1], [0.086, 8.357, 24.858], [5.334, 3.071, 22.9], [7.082, 3.109, 24.856], [7.085, 8.36, 24.861], [3.587, 0.67, 24.91], [0.092, 4.126, 21.28], [2.119, 4.184, 19.19], [3.027, 8.837, 19.003], [3.586, 4.482, 23.385], [0.086, 9.732, 23.388], [8.063, 0.918, 13.493], [3.677, 7.004, 21.091], [0.086, 3.109, 24.854], [7.085, 0.67, 24.915], [1.836, 3.072, 22.9], [6.955, 7.033, 20.941], [9.202, 6.492, 19.868], [3.586, 5.92, 24.912], [0.055, 2.826, 19.331], [8.835, 8.322, 22.904], [5.338, 0.346, 23.096], [8.794, 2.973, 20.778], [10.339, 0.032, 12.433], [5.335, 5.596, 23.097], [4.269, 2.418, 14.465], [7.085, 9.732, 23.39], [6.048, 1.912, 19.017], [1.837, 7.067, 24.484], [7.19, 5.717, 19.428], [7.162, 4.317, 21.215], [5.452, 3.053, 20.709], [8.835, 0.345, 23.101], [5.364, 10.016, 19.552], [5.336, 1.817, 24.484], [5.497, 8.579, 16.824], [8.836, 1.818, 24.485], [5.335, 7.067, 24.486], [7.084, 5.921, 24.91], [5.399, 4.618, 19.357], [1.955, 8.206, 20.801], [7.014, 1.725, 21.163], [0.086, 0.67, 24.911], [1.837, 1.819, 24.483], [3.535, 9.563, 21.294], [0.093, 9.007, 21.122], [7.644, 8.902, 17.019], [7.084, 4.483, 23.385], [7.872, 6.749, 17.235], [0.087, 4.483, 23.384], [8.503, 4.156, 19.12], [8.769, 2.518, 16.22], [1.691, 6.527, 14.322], [8.724, 8.23, 20.756], [1.838, 5.597, 23.093], [9.595, 1.62, 17.971], [3.582, 8.361, 24.855], [8.835, 3.071, 22.901], [3.571, 5.596, 19.64], [3.171, 0.14, 12.961], [9.532, 6.525, 14.924], [3.589, 4.216, 21.244], [8.897, 10.102, 13.637], [0.353, 7.165, 13.792], [1.417, 2.217, 13.886], [4.887, 3.414, 13.087], [3.813, 1.822, 20.607], [3.291, 0.36, 19.626], [2.587, 8.467, 16.465], [3.931, 7.985, 17.561], [2.865, 1.232, 14.234], [5.576, 4.677, 13.717], [7.116, 9.626, 21.277], [5.22, 7.198, 19.056], [7.704, 0.466, 17.761], [5.995, 2.23, 12.332], [7.954, 8.825, 12.761], [0.326, 8.789, 14.355], [9.878, 8.194, 16.939], [7.904, 9.018, 19.088], [1.497, 6.548, 19.79], [0.771, 2.689, 16.566], [0.223, 0.123, 17.706], [10.061, 3.937, 14.028], [2.418, 0.321, 15.678], [10.24, 2.473, 15.186], [6.997, 0.474, 19.592], [10.308, 5.536, 17.309], [8.226, 9.504, 15.286]]}, "structure_after_r2SCAN": {"cell_angstrom": [10.5, 10.5, 30.0], "elements": "Si O O O O O O O O O Si Si O Si O O O O O Si O O Si Si Si O O Si O O O O O Si Si Si Si O O O Si O Si O O Si O Si O O O O O O O Si Si O O Si O Si Si O O Si O O O O O Si Hf Hf O Hf Hf O O O Hf O Hf O O O O O O O O O O O Hf Hf O O O O O O O O O O O Hf O O O Hf O Hf Hf O Hf O O Hf O Hf Hf O O Hf O O Hf O O Hf Hf O Hf O O O Hf O Hf O O Hf O O O V V O V O V O W W O O O O O O O O O O O O O O W W O O", "tags": "010010000000111110100001100110100011110101010110101010110010011000011110111212122212222222211122112221121221121212111212122211122111212111121221111111111111111111111111111111", "positions_angstrom": [[1.001, 0.464, 6.083], [0.795, 9.102, 9.795], [0.733, 9.462, 5.457], [10.414, 1.648, 5.742], [4.694, 1.136, 18.099], [9.079, 9.995, 8.42], [3.467, 5.588, 7.295], [7.79, 6.24, 5.095], [2.524, 7.428, 5.47], [0.857, 7.606, 7.408], [3.625, 1.691, 6.547], [9.263, 5.832, 5.678], [4.63, 6.652, 17.6], [4.423, 8.231, 10.411], [10.993, 0.913, 15.172], [6.201, 4.313, 10.922], [7.406, 6.758, 11.226], [1.061, 4.887, 7.645], [9.845, 2.491, 11.991], [0.24, 6.236, 8.038], [2.949, 3.075, 7.034], [9.174, 3.035, 7.775], [0.988, 7.881, 5.806], [7.628, 5.221, 10.928], [2.27, 3.588, 11.035], [4.939, 6.402, 5.147], [7.831, 2.153, 5.717], [10.47, 6.988, 16.687], [0.486, 6.531, 9.626], [4.55, 7.909, 7.227], [5.064, 1.853, 9.988], [6.599, 3.22, 7.775], [0.977, 0.293, 7.689], [2.572, 4.368, 7.908], [6.259, 2.606, 10.79], [0.084, 10.282, 8.942], [10.126, 4.021, 12.361], [7.445, 9.163, 10.289], [10.41, 6.859, 5.085], [5.367, 8.326, 11.754], [3.802, 6.824, 6.262], [7.662, 2.376, 10.009], [9.294, 2.764, 6.151], [8.137, 4.852, 9.424], [5.089, 1.95, 5.879], [6.996, 8.282, 11.567], [2.677, 4.021, 9.506], [7.906, 3.385, 8.752], [10.366, 0.986, 9.969], [3.947, 0.714, 7.78], [0.691, 7.551, 12.028], [9.305, 6.053, 7.302], [2.897, 7.671, 10.541], [6.349, 5.993, 7.257], [0.997, 4.471, 11.591], [0.315, 1.326, 11.462], [7.565, 9.588, 8.751], [6.233, 4.165, 5.32], [3.61, 3.9, 11.939], [6.339, 5.727, 5.65], [6.504, 0.295, 8.525], [4.966, 0.52, 9.023], [1.24, 7.71, 10.505], [2.498, 0.951, 5.635], [7.126, 8.416, 7.732], [6.422, 2.822, 6.188], [9.533, 4.225, 5.426], [8.782, 4.814, 11.984], [5.355, 7.239, 9.478], [1.803, 2.02, 11.193], [4.39, 9.731, 9.801], [5.906, 7.376, 7.962], [3.157, 3.193, 20.704], [1.394, 5.424, 19.259], [2.957, 1.2, 20.129], [10.1, 7.414, 24.545], [6.547, 8.688, 20.839], [3.096, 8.669, 22.96], [10.1, 1.454, 19.898], [3.099, 0.694, 23.155], [4.849, 10.081, 23.444], [6.598, 8.669, 22.962], [1.845, 9.88, 16.126], [1.352, 6.265, 24.968], [4.849, 3.458, 24.915], [10.099, 5.942, 23.159], [1.349, 8.704, 24.917], [6.597, 3.418, 22.959], [8.345, 3.457, 24.914], [8.348, 8.707, 24.92], [4.85, 1.018, 24.969], [1.343, 4.484, 21.333], [3.377, 4.557, 19.251], [4.18, 9.254, 19.078], [4.849, 4.829, 23.444], [1.349, 10.079, 23.447], [8.171, 0.997, 13.576], [4.915, 7.369, 21.185], [1.35, 3.456, 24.913], [8.348, 1.017, 24.973], [3.099, 3.419, 22.959], [8.178, 7.392, 20.928], [10.475, 6.852, 19.968], [4.85, 6.267, 24.971], [1.334, 3.155, 19.387], [10.098, 8.669, 22.962], [6.601, 0.693, 23.155], [10.065, 3.323, 20.843], [10.466, 0.071, 12.477], [6.598, 5.943, 23.156], [4.707, 3.133, 14.392], [8.348, 10.08, 23.449], [7.337, 2.312, 19.061], [3.1, 7.414, 24.542], [8.486, 6.066, 19.44], [8.442, 4.638, 21.279], [6.708, 3.444, 20.764], [10.098, 0.693, 23.16], [6.578, 10.419, 19.622], [6.6, 2.164, 24.542], [6.607, 8.956, 16.885], [10.099, 2.165, 24.544], [6.598, 7.414, 24.545], [8.347, 6.268, 24.969], [6.668, 5.032, 19.429], [3.2, 8.583, 20.868], [8.237, 2.051, 21.235], [1.35, 1.017, 24.969], [3.1, 2.166, 24.542], [4.792, 9.931, 21.356], [1.334, 9.377, 21.192], [8.692, 9.288, 17.107], [8.347, 4.83, 23.444], [8.978, 7.001, 17.467], [1.35, 4.83, 23.443], [9.806, 4.513, 19.189], [9.611, 2.823, 16.445], [2.46, 6.375, 13.868], [9.967, 8.588, 20.809], [3.102, 5.944, 23.152], [10.844, 1.97, 18.031], [4.845, 8.708, 24.914], [10.098, 3.418, 22.96], [4.82, 5.989, 19.705], [3.87, 0.758, 12.792], [10.479, 6.759, 15.074], [4.86, 4.581, 21.298], [8.97, 10.145, 13.503], [1.161, 7.305, 13.784], [1.92, 2.559, 13.786], [5.17, 3.93, 12.838], [5.087, 2.211, 20.565], [4.543, 0.722, 19.619], [3.653, 8.908, 16.567], [5.029, 8.376, 17.604], [3.49, 1.77, 14.104], [5.83, 5.287, 13.3], [8.359, 9.981, 21.341], [6.292, 7.649, 19.098], [8.879, 0.75, 17.79], [6.136, 2.418, 12.378], [7.882, 8.908, 12.77], [1.627, 8.831, 14.417], [10.812, 8.598, 16.91], [9.081, 9.362, 19.164], [2.753, 6.918, 19.865], [1.602, 3.066, 16.47], [1.397, 0.434, 17.757], [10.316, 4.056, 13.987], [3.282, 0.731, 15.524], [10.897, 2.721, 15.213], [8.218, 0.848, 19.669], [11.515, 6.018, 17.424], [9.01, 9.598, 15.179]]}, "notes_on_the_results": {"note": "This is one small cell. Its step scatters from cell to cell by 0.6 to 1.2 V, depending on the layer, so only the mean of many is a prediction. A state's shares are as the DFT code divides it among the atoms, and another division would give other shares. In 26 of the 107 cells in the mean, cutting 3 bonds or fewer would part the two films. The other 81 have a mean shift of −0.27 ± 0.08 V."}, "run_times": ["melt and quench of 2 cells with the learned potential PET-MAD, 64 runs (174 atoms): 2,150 to 5,982 s each on 4 vCPUs (AMD EPYC, Intel Xeon).", "r²SCAN relaxation, 128 runs (174 atoms): 134 to 1,128 s each on 16 vCPUs (AMD EPYC, Intel Xeon).", "HSE06 single point (174 atoms): 727 s on 16 vCPUs (AMD EPYC)."]}